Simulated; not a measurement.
{"formula": "RbTl2PuI6", "space_group": "R3", "property": "refractive index and optical absorption", "method": {"name": "r²SCAN+rVV10 by independent particles, moved to HSE06's gap, without excitons, local fields, phonons or spin–orbit coupling", "program": "dft", "known_error": "We have no test on magnets, and in our tests on 54 other crystals with direct gaps over 1.2 eV, it missed the refractive index measured below the gap by 3% on average."}, "notes": ["Spin–orbit coupling, which is left out, splits a partly filled f shell, and may change the gap and this spectrum markedly.", "The onsets share the error of HSE06's gap. We have no test on such magnets, and in our tests on four magnetic dioxides of actinides HSE06 missed the measured gap by 0.3 eV on average.", "Coordinates of k are in the reciprocal axes of the conventional cell.", "The remaining notes are on the crystal's structure and ground state.", "A partly filled 5f shell has several states in r²SCAN, and a calculation can end in one that is up to 0.1 eV per atom above the lowest, with another gap and another ranking of the magnetic orders.", "r²SCAN puts the filled 5f levels of plutonium too high and the empty ones too low, so the real gap may be much wider than r²SCAN's, as it was by 1.5 to 2 eV in our tests of three dioxides.", "With spin–orbit coupling a gap in r²SCAN+rVV10 is usually too narrow, so it needn't be nearer the real one than the gap without.", "r²SCAN+rVV10 can choose the wrong magnetic order, or give one to a crystal that really has none."], "caution": "Some of these results are doubtful; see the notes after them.", "values": {"refractive_index_at_long_wavelengths": 1.94, "electronic_permittivity": 3.78, "refractive_index_at_589_nm": 2.01, "refractive_index_at_589_nm_by_polarisation": {"across c": 2.02, "along c": 1.99}, "birefringence_at_long_wavelengths": 0.021, "birefringence_at_589_nm": 0.024, "abbe_number": null, "onset_of_direct_absorption_at_1_per_μm_eV": 3.27, "onset_above_band_gap_eV": 0.75, "onset_of_direct_absorption_at_10_per_μm_eV": 4.77, "direct_absorption_at_589_nm_per_μm": 0, "efficiency_of_an_ideal_solar_cell_0.5_μm_thick_by_direct_absorption_percent": 4.2}, "structure": {"cell": {"a": 8.668, "c": 21.87}, "sites": [["Rb", "3a", 0, 0, 0], ["Tl", "3a", 0, 0, 0.199], ["Tl", "3a", 0, 0, 0.7209], ["Pu", "3a", 0, 0, 0.5174], ["I", "9b", 0.0573, 0.3539, 0.105], ["I", "9b", 0.0641, 0.6889, 0.273]], "relaxed_in": "r²SCAN+rVV10", "starting_structure": "a calculated one from the Alexandria database"}, "ground_state": {"method": "r²SCAN+rVV10", "program": "dft", "energy_above_hull_meV_per_atom": 51, "magnetic_order": "ferromagnetic", "kind_of_order_is_decided_in_this_method": false}, "notes_on_the_results": {"notes": ["Every transition is moved up by 1.50 eV, which makes the least direct gap 2.56 eV, as in HSE06. The band gap in HSE06 is 2.52 eV, and without phonons nothing is absorbed between the two.", "The transition across r²SCAN+rVV10's least direct gap, at the zone-boundary point k = (0.5, 0, 0.5), is forbidden or nearly so: its Kane energy 2|p|²/m is under 0.01 eV. No transition at that point up to 3.0 eV higher has a mean Kane energy of 1 eV.", "Direct absorption that is under 1 per μm, but can still matter in a thick piece, begins at the least direct gap of 2.56 eV.", "Some polarisation reaches 1 per μm at 2.72 eV, but from 2.89 to 3.23 eV none does, and only at 3.45 eV do they all. By axis, it is first reached at 2.73 eV across c and 3.43 eV along c. In between, the strongest absorption falls back to 0.03 per μm, at 2.97 eV.", "Up to 10 eV, the mean ε₂, smoothed by 0.1 eV, has peaks of 0.35 at 3.8 eV, 7.2 at 6.4 eV and 4.3 at 8.7 eV.", "The mean index rises by 0.0603 from 656 to 486 nm, for an Abbe number of 16.7, which doesn't count, since the crystal absorbs at or near those wavelengths.", "Sunlight (AM1.5G) offers 5.9 mA/cm² above the band gap of 2.52 eV, of which a film 500 nm thick on a mirror, with no reflection at its front, absorbs 2.1. With only the radiative loss of a perfect absorber with that gap, a film's efficiency would be 4.2%. That is as uncertain as the absorption near the edge.", "The shift exceeds the gap that it corrects, so the strength of the absorption near the edge is uncertain. Where that absorption is strong, the index is uncertain too, even at long wavelengths. In a magnet one shift for all transitions is crude, and those within an ion's own shell, which colour many such crystals, are missing. Its magnetic order, with its orbitals, has less symmetry than the given structure, and so adds to any difference between polarisations. Domains, or warmth, would average that part out. With Tl and Pu, spin–orbit coupling could lower the edge by anything from almost nothing to about 1.2 eV, and no value from this spectrum is corrected for that. If p, d or f levels of Tl, Pu and I form a band edge, spin–orbit coupling mixes them, which can brighten a weak or forbidden transition, though not one that parity forbids, and can shrink the spread between polarisations. r²SCAN+rVV10 misplaces the f levels of Pu, so the transitions from or to them are unreliable.", "The order of its spins splits polarisations that the given structure makes alike, so the spread of the onsets is unsure, and the birefringence may owe something to that order.", "A weaker band lies below the main absorption, and the onset at 1 per μm may be either's.", "The remaining notes are on the crystal's structure and ground state.", "The ground state's moments on plutonium are the spins alone, without the orbital moments that spin–orbit coupling brings. The real moments on plutonium, and their order, may be quite different, or they may vanish.", "The magnetic order is undecided, since the lowest states are too close to rank with confidence.", "A distortion to a lower symmetry strains the crystal by up to 0.4% and shifts atoms by up to 0.03 Å, which is averaged out in the structure that is given."]}, "run_times": {"this_property": ["HSE06 single point with band energies, 2 runs (10 atoms, 3×3×3 k-mesh, bands at 9 k-points, spin-polarised): 14 to 15 min each on 32 vCPUs (Intel Xeon).", "PBEsol+U single point, 3 runs (10 atoms, 8 k-points, spin-polarised): 42 s to 4.2 min each on 4 vCPUs, summing to 5.6 min.", "PBEsol+U search for the lowest filling of the orbitals (10 atoms, 8 k-points, spin-polarised, light settings): 6.6 min on 4 vCPUs (Intel Xeon).", "r²SCAN+rVV10 single point with independent-particle optics, with its SCF unconverged (10 atoms, 108 k-points, 90 empty bands, spin-polarised): 20 min on 16 vCPUs (Intel Xeon).", "r²SCAN+rVV10 single point with independent-particle optics (10 atoms, 108 k-points, 90 empty bands, k·p interpolation between the k-points, spin-polarised): 37 min on 32 vCPUs (Intel Xeon).", "r²SCAN+rVV10 single point with independent-particle optics (10 atoms, 108 k-points, 1 k-point for the optics, 32 empty bands, spin-polarised): 12 min on 16 vCPUs (Intel Xeon).", "Together these used 45 vCPU-hours."]}}